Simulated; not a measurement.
{"formula": "CuCdZnF6", "space_group": "P-31c", "property": "refractive index and optical absorption", "method": {"name": "r²SCAN by independent particles, moved to HSE06's gap, without excitons, local fields, phonons or spin–orbit coupling", "program": "dft", "known_error": "We have no test on magnets, and in our tests on 54 other crystals with direct gaps over 1.2 eV, it missed the refractive index measured below the gap by 3% on average."}, "notes": ["The onsets share the error of HSE06's gap. In our tests on 44 magnetic insulators of 3d metals, HSE06 missed the measured gap, mostly an edge of absorption, by 0.7 eV on average, and was usually too wide.", "Coordinates of k are in the reciprocal axes of the conventional cell.", "The remaining notes are on the crystal's structure and ground state.", "r²SCAN can choose the wrong magnetic order, or give one to a crystal that really has none."], "caution": "Some of these results are doubtful; see the notes after them.", "values": {"refractive_index_at_long_wavelengths": 1.5, "electronic_permittivity": 2.25, "refractive_index_at_589_nm": 1.51, "refractive_index_at_589_nm_by_polarisation": {"across c": 1.52, "along c": 1.5}, "birefringence_at_long_wavelengths": 0.033, "birefringence_at_589_nm": 0.034, "abbe_number": 79, "onset_of_direct_absorption_at_1_per_μm_eV": 5.17, "onset_above_band_gap_eV": 0.78, "onset_of_direct_absorption_at_10_per_μm_eV": 7.35, "direct_absorption_at_589_nm_per_μm": 0, "efficiency_of_an_ideal_solar_cell_0.5_μm_thick_by_direct_absorption_percent": 0.0}, "structure": {"cell": {"a": 5.255, "c": 9.519}, "sites": [["Cu", "2c", "1/3", "2/3", 0.25], ["Cd", "2b", 0, 0, 0], ["Zn", "2d", "2/3", "1/3", 0.25], ["F", "12i", 0.0012, 0.3513, 0.1358]], "relaxed_in": "r²SCAN", "starting_structure": "a calculated one from the Alexandria database"}, "ground_state": {"method": "r²SCAN", "program": "dft", "energy_above_hull_meV_per_atom": 42, "magnetic_order": "antiferromagnetic", "kind_of_order_is_decided_in_this_method": false}, "notes_on_the_results": {"notes": ["Every transition is moved up by 3.27 eV, which makes the least direct gap 4.44 eV, as in HSE06. The band gap in HSE06 is 4.39 eV, and without phonons nothing is absorbed between the two.", "The transition across r²SCAN's least direct gap, at a point near k = (0.18, 0.16, 0.27), is forbidden or nearly so: its Kane energy 2|p|²/m is under 0.01 eV. No transition at that point up to 3.0 eV higher has a mean Kane energy of 1 eV.", "Direct absorption that is under 1 per μm, but can still matter in a thick piece, begins at the least direct gap of 4.44 eV.", "Some polarisation reaches 1 per μm at 4.46 eV, and each has done so by 5.16 eV. But they don't all reach it at once until 5.99 eV. By axis, it is first reached at 5.42 eV across c and 5.15 eV along c.", "Up to 11 eV, the mean ε₂, smoothed by 0.1 eV, has peaks of 0.23 at 6.6 eV, 0.79 at 8.8 eV and 1.2 at 9.7 eV.", "The shift exceeds the gap that it corrects, so the strength of the absorption near the edge is uncertain. Where that absorption is strong, the index is uncertain too, even at long wavelengths. In a magnet one shift for all transitions is crude, and those within an ion's own shell, which colour many such crystals, are missing. Its magnetic order, with its orbitals, has less symmetry than the given structure, and so adds to any difference between polarisations. Domains, or warmth, would average that part out.", "The remaining notes are on the crystal's structure and ground state.", "The magnetic order is undecided, since the lowest states are too close to rank with confidence.", "The gap depends on the order: in r²SCAN and on the same k-points, another state, with a net moment of 1.0 μB per formula unit, has a gap that is 0.12 eV narrower.", "A distortion to a lower symmetry strains the crystal by up to 2.8% and shifts atoms by up to 0.08 Å, which is averaged out in the structure that is given.", "Without a U, the gap in r²SCAN of a compound with moments on an open d shell can be several times too narrow."]}, "run_times": {"this_property": ["HSE06 single point with band energies (18 atoms, 32 k-points, bands at 6 k-points, spin-polarised): 1.7 min on 16 vCPUs (Intel Xeon).", "r²SCAN single point with independent-particle optics (18 atoms, 168 k-points, 144 bands, k·p interpolation between the k-points, spin-polarised): 2.8 min on 16 vCPUs (Intel Xeon).", "r²SCAN single point with independent-particle optics (18 atoms, 168 k-points, 1 k-point for the optics, 24 empty bands, spin-polarised): 98 s on 16 vCPUs (Intel Xeon).", "Together these used 97 vCPU-minutes."]}}